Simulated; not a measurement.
{"formula": "LiEu2Si3", "space_group": "C2/m", "property": "Mössbauer parameters", "of": {"nucleus": "151Eu"}, "method": {"name": "r²SCAN", "program": "dft", "known_error": "In our tests its isomer shifts missed 26 measured ones by 1.3 mm/s on average, of a range of 14."}, "notes": ["The parameters are for atoms at rest. Velocities are for the γ ray of 21.54 keV. The coupling is eQVzz, for the ground level's tabulated quadrupole moment Q of +903 mb (Stone, IAEA, INDC(NDS)-0833, 2021). A site's number counts its element's sites in the structure's order.", "The isomer shift is against EuF₃, from the density at the nucleus by a straight line that is fitted to the measured shifts of 26 sites. It spreads the shifts of Eu(II) about half as widely again as they are measured. For Eu(III) it has held only in oxides and a fluoride. Beside Cl and Br, r²SCAN left that ion partly divalent, and its shift 4 mm/s too low. We haven't compared this nucleus's calculated couplings with measured ones.", "Spin–orbit coupling is left out, which can move the gradients at and beside Eu. In our tests it moved some heavy elements' by next to nothing, and Bi's in Bi₂Se₃ by over half.", "The gradients are those of the magnetic state, whose order, uneven filling of the orbitals or slight distortion can give a site a gradient or an asymmetry that the structure's symmetry forbids.", "In a metal, Eu that is really trivalent or of intermediate valence can come out too nearly divalent, with a shift that is several mm/s too low.", "Where the asymmetry is near 1, the signs and Vzz's axis say little.", "The remaining notes are on the crystal's structure and ground state.", "r²SCAN puts Eu's filled 4f levels too high, which narrows the gap of a compound of divalent Eu or closes it, and its volume can be 5% too small.", "r²SCAN can choose the wrong magnetic order in a metal."], "structure": {"cell": {"a": 15.327, "b": 4.505, "c": 7.788, "beta": 104.73}, "sites": [["Li", "4i", 0.2134, 0, 0.2705], ["Eu", "4i", 0.3771, 0, 0.0635], ["Eu", "4i", 0.3872, 0, 0.5692], ["Si", "4i", 0.044, 0, 0.1467], ["Si", "4i", 0.0462, 0, 0.6488], ["Si", "4i", 0.2037, 0, 0.7141]], "relaxed_in": "r²SCAN", "starting_structure": "a calculated one from the Materials Project"}, "values": {"sites": {"Eu1": {"isomer_shift_mm_per_s": -9.0, "quadrupole_coupling_mm_per_s": 3.86, "Vzz_1e21_V_per_m2": 3.07, "asymmetry": 0.94, "Vzz_axis": "at 57° to its shortest bond (to Si)"}, "Eu2": {"isomer_shift_mm_per_s": -8.1, "quadrupole_coupling_mm_per_s": 5.94, "Vzz_1e21_V_per_m2": 4.73, "asymmetry": 0.71, "Vzz_axis": "towards a neighbouring Si"}}, "mean_isomer_shift_mm_per_s": -8.6}, "ground_state": {"method": "r²SCAN", "program": "dft", "energy_above_hull_meV_per_atom": 0, "magnetic_order": "antiferromagnetic"}, "notes_on_the_results": {"notes": ["No hyperfine field is given, since in our tests at Eu and Gd its contact part was 3 to 8 times the whole measured field."]}, "run_times": {"this_property": ["r²SCAN single point with electric field gradients, 2 runs (24 atoms, spin-polarised): 58 s (196 k-points) and 1.7 min (378 k-points) on 16 vCPUs (AMD EPYC)."]}}